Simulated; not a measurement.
{"formula": "YRh3B2", "space_group": "P6/mmm", "property": "optical response and colour of a metal", "method": {"name": "r²SCAN", "program": "dft", "known_error": "In our tests on 21 metals, its reflectance near 633 nm missed the measured one by 4 percentage points in the median, but by 19 to 28 in copper, TiN and AuAl₂, and in an earlier test by 38 in VN."}, "notes": ["The spectrum is that of independent particles, without local fields or spin–orbit coupling. The free electrons' damping isn't calculated, but taken as 0.1 eV. The transitions between bands are smeared by 0.1 eV, and their lifetimes, which would smooth peaks and dips, are left out.", "A reflectance is a flat surface's at normal incidence, and the colour is that of its mirror reflection in daylight. They and ε are means over polarisations. The film is free-standing and has that mean ε, and the sunlight is AM1.5G. The sphere is far smaller than the wavelength, and a value for a range is a mean over photon energy.", "The lowest plasmon is taken as the first energy at which ε₁ rises through zero with an ε₂ under 2, or under 5 if that zero is sharp. The strongest peak of energy loss can lie far higher. Over 8 eV ε₁ often grazes zero, so the plasmon can be many eV wide, and another zero could have counted. Its energy hasn't been tested against measurement."], "values": {"unscreened_plasma_energy_of_free_electrons_eV": 4.89, "least_unscreened_plasma_energy_over_polarisations_eV": 2.93, "polarisation_of_plasmon_and_onset": "along c", "lowest_plasmon_eV": 12.69, "interband_onset_eV": null, "reflectance_percent": {"450 nm": 46, "550 nm": 53, "633 nm": 57, "650 nm": 59}, "permittivity_at_633_nm": {"ε1": -2.2, "ε2": 16}, "interband_ε2": {"0.5 eV": 43, "0.75 eV": 38, "1 eV": 27, "1.25 eV": 28, "1.5 eV": 25, "2 eV": 15, "3 eV": 13, "5 eV": 8.0}, "plasmonic_quality_−ε1/ε2_at_633_nm": 0.14, "colour_CIELAB": {"L*": 78, "a*": 1, "b*": 7, "C*": 7}, "sunlight_absorbed_by_an_opaque_piece_percent": 40, "daylight_through_a_10_nm_film_percent": 30, "width_of_hyperbolic_range_eV": 0.0, "absorption_of_a_small_sphere_in_water_um2_per_um3": {"400 to 700 nm": 18, "700 to 1350 nm": 3.8}, "mean_interband_ε2_from_800_to_2500_nm": 32}, "structure": {"cell": {"a": 5.394, "c": 3.115}, "sites": [["Y", "1a", 0, 0, 0], ["Rh", "3g", 0.5, 0, 0.5], ["B", "2c", "1/3", "2/3", 0]], "relaxed_in": "r²SCAN", "starting_structure": "a calculated one from the Materials Project"}, "ground_state": {"method": "r²SCAN", "program": "dft", "energy_above_hull_meV_per_atom": 2, "magnetic_order": "none"}, "notes_on_the_results": {"notes": ["The free electrons' plasma energy is 4.89 eV (2.9 across c and 7.4 along c). The plasmon is given for light polarised along c, where the crystal conducts best. That polarisation's ε₁ first rises through zero at 2.71 eV, but with an ε₂ of 6.0 that is too damped to count as a plasmon. The lowest zero that is sharp, or has little loss, is the plasmon at 12.69 eV.", "Up to 8 eV, the mean ε₂ of the transitions between bands has a local peak of 8.5 at 6.7 eV. For light polarised along c, the ε₂ of the transitions between bands is already over 1 at 0.3 eV, the lowest energy that is looked at, so no onset is given. A clear window, in which it stays under 1 just above the plasmon, is looked for only where the plasmon lies under 5 eV.", "At 633 nm, by axis, ε is 2.4 + 19i across c and −11 + 9.5i along c. Depending on the polarisation, it reflects 50% across c and 71% along c, a contrast of 21 points.", "Between 0.5 and 5 eV, a small sphere of it in water absorbs with its most prominent peak at 4.20 eV, where its cross-section for each volume is 48 μm² per μm³ and ε is −0.83 + 7.4i for the polarisation that absorbs most. The sphere's plasmon needs ε₁ near −3.5 and a small ε₂.", "From 0.42 eV to 2.70 eV, ε₁ is negative for one polarisation and positive for another, and that is the widest of several such stretches. But to count as hyperbolic it has to be larger in size than ε₂ in both, and no such range is 0.05 eV wide. Within that stretch it comes nearest at 1.16 eV, where ε is 17 + 32i across c and −43 + 16i along c."]}, "run_times": {"this_property": ["r²SCAN single point with independent-particle optics (6 atoms, 896 k-points, 46 empty bands): 21 min on 4 vCPUs (Intel Xeon)."]}}